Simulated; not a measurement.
{"material": "amorphous Ta₇₁Ti₂₃Ba₆ oxide", "family": "optical oxide films and glasses", "design": {"base": "Ta", "second": "Ti", "second_percent": 23, "third": "Ba", "third_percent": 6, "fourth": null, "fourth_percent": 0}, "nominal_atomic_percent": {"Ba": 1.82, "O": 69.65, "Ta": 21.55, "Ti": 6.98}, "method": "One cell of this glass, which learned potentials quenched from the melt and DFT then relaxed. One cell's values scatter about the glass's. Springs kept the hot anions from pairing. So fast a quench leaves more disorder than a real glass has, and the composition may really crystallise or unmix. VASP then calculated the cells in r²SCAN+rVV10 at one k-point, without spin. A cell counts as relaxed if no force is over 0.15 eV/Å. A learned potential proposes how the ions follow a strain or a field, and directions in which it slides are pinned. That can leave one cell's modulus a fifth too high. The moduli are Voigt's averages, an upper bound. Neighbours are counted within 1.32 times the cation's usual distance to its three nearest anions, and their means are over the cations. The mean bond length averages each kind of bond's median. The formation energy is from the elements' crystals and molecules, whose runs had their own cutoff and k-meshes, with no correction. The electrons' responses are plain r²SCAN's. The spectrum is of independent electrons on a finer mesh, with the empty bands raised by HSE06's shift. Tauc's line is fitted where α is 30,000 to 200,000 per cm, and no gap is given where it ends well below the cells' lowest transitions. The index is at 633 nm, from ε∞ in a finite field, with that spectrum's dispersion.", "check_against_measurements": {"summary": "Against measurements on dense films and bulk glasses of oxides and oxynitrides, this method's mean error, and its root-mean-square error in a change, were: density 1% low and 5% (45 cases); Young's modulus 18% low and 21% (29 cases); index 1% high and 3% (34 cases); dielectric constant κ 3% low and 37% (76 cases); Tauc gap 13% low and 23% (31 cases, and 1 with no value). Over amorphous materials of all sorts, they were 1% high and 2% for 50 bond lengths, and 1% high and 13% for 53 coordination numbers. No formation energy or thermal conductivity was compared.", "properties": {"density": {"bar": "met", "least_change_taken_as_resolved": "12%"}, "Young's modulus": {"bar": "missed, with an error in a change of 21% (23% among films), against a bar of 11% and 64% for predicting no change", "least_change_taken_as_resolved": "26%"}, "refractive index": {"bar": "missed, with an error in a change of 4.1% among films, against a bar of 3.5% and 19% for predicting no change", "least_change_taken_as_resolved": "7%"}, "dielectric constant κ": {"bar": "missed, with an error in a change of 37% (45% among films), against a bar of 15% and 90% for predicting no change", "least_change_taken_as_resolved": "57%"}, "Tauc gap": {"bar": "missed, with an error in a change of 23%, against a bar of 9% and 39% for predicting no change", "least_change_taken_as_resolved": "26%"}, "mean bond length": {"bar": "missed, with an error in a change of 2.7% among films, against a bar of 2% and 22% for predicting no change", "least_change_taken_as_resolved": "4%"}, "mean coordination number": {"bar": "missed, with an error in a change of 13% (15% among films), against a bar of 10% and 69% for predicting no change", "least_change_taken_as_resolved": "17%"}}}, "atoms_in_the_cell": {"Ba": 2, "O": 71, "Ta": 22, "Ti": 7}, "density_g_per_cm3": 6.691, "youngs_modulus_gpa": 88.67, "mean_coordination": 5.806, "mean_bond_length_angstrom": 2.028, "formation_energy_ev_per_atom": -3.117, "static_dielectric_constant": 18.827, "refractive_index": 2.118, "tauc_gap_ev": 4.635, "bulk_modulus_gpa": 75.128, "shear_modulus_gpa": 34.018, "electronic_dielectric_constant": 4.296, "hse06_gap_between_levels_at_gamma_ev": 4.549, "failures": [], "structure_from_the_learned_potential": {"cubic_cell_side_angstrom": 11.278, "positions_angstrom": {"Ba": [[2.123, 4.802, 6.63], [5.532, 1.188, 6.077]], "O": [[4.887, 0.672, 8.686], [4.161, 1.008, 3.964], [0.505, 2.567, 2.759], [1.99, 9.5, 3.997], [6.675, 5.796, 4.319], [0.643, 5.364, 2.085], [0.288, 4.736, 4.622], [7.328, 0.208, 10.245], [5.815, 3.995, 7.658], [3.952, 9.504, 1.848], [11.168, 7.762, 3.751], [3.101, 7.42, 6.559], [2.832, 0.861, 6.935], [4.608, 4.636, 5.52], [1.285, 3.122, 0.172], [1.065, 10.013, 6.168], [0.21, 0.485, 4.423], [7.467, 8.776, 5.119], [9.315, 6.089, 2.097], [2.945, 5.218, 0.655], [4.702, 7.52, 9.009], [11.125, 0.868, 7.476], [2.905, 4.571, 3.408], [1.417, 8.595, 8.896], [3.756, 10.467, 10.348], [9.357, 4.196, 3.87], [8.075, 0.372, 6.244], [7.127, 3.403, 5.222], [10.025, 1.3, 9.778], [10.72, 10.219, 2.657], [0.284, 7.452, 6.71], [6.784, 1.398, 3.278], [9.397, 1.826, 3.368], [6.268, 9.526, 7.304], [4.813, 8.854, 4.793], [5.512, 4.959, 10.272], [4.625, 6.882, 3.346], [9.737, 2.478, 6.079], [7.783, 2.322, 8.287], [6.898, 8.196, 2.554], [10.31, 4.596, 11.175], [5.86, 6.881, 6.403], [2.333, 7.36, 2.495], [5.911, 9.607, 11.091], [2.837, 7.668, 11.021], [8.059, 4.236, 10.156], [5.214, 7.365, 0.402], [3.452, 9.659, 7.577], [9.268, 0.535, 0.974], [1.125, 2.579, 5.603], [9.524, 6.482, 5.196], [0.536, 3.328, 9.08], [7.765, 6.642, 0.023], [5.741, 2.268, 10.45], [3.359, 2.532, 1.816], [10.811, 5.1, 7.658], [8.125, 5.466, 7.175], [1.865, 0.775, 9.453], [5.645, 3.596, 2.916], [0.49, 0.806, 0.69], [8.866, 10.759, 8.363], [7.889, 3.726, 1.631], [0.241, 7.876, 0.646], [8.828, 8.174, 7.55], [9.809, 9.684, 5.501], [1.029, 6.125, 10.235], [3.166, 5.244, 8.94], [8.418, 9.336, 0.189], [5.162, 0.589, 1.111], [10.59, 9.761, 10.128], [10.09, 6.828, 9.294]], "Ta": [[9.137, 1.292, 7.556], [0.001, 9.569, 4.375], [3.468, 8.597, 3.387], [6.606, 5.012, 6.22], [4.657, 5.007, 3.721], [10.478, 5.975, 3.587], [0.575, 1.813, 10.219], [0.049, 8.029, 10.071], [7.691, 2.986, 3.409], [9.796, 6.579, 7.054], [8.14, 9.68, 6.672], [8.659, 5.06, 0.57], [10.755, 2.952, 4.537], [6.974, 8.202, 0.707], [9.091, 10.901, 10.536], [1.117, 0.757, 6.173], [6.527, 3.556, 9.406], [1.939, 3.686, 1.812], [5.496, 0.292, 10.609], [10.68, 0.769, 2.206], [4.807, 8.205, 7.313], [3.941, 6.0, 10.336]], "Ti": [[1.576, 6.638, 1.061], [11.121, 5.006, 9.548], [4.102, 8.922, 0.121], [3.284, 11.202, 8.574], [1.707, 8.508, 7.11], [4.897, 1.686, 2.603], [6.313, 7.699, 4.294]]}}, "structure_relaxed_by_dft": {"cubic_cell_side_angstrom": 11.243, "positions_angstrom": {"Ba": [[2.081, 4.806, 6.601], [5.556, 1.226, 6.074]], "O": [[4.866, 0.76, 8.689], [4.14, 0.927, 3.958], [0.473, 2.575, 2.694], [1.964, 9.553, 3.977], [6.642, 5.734, 4.288], [0.638, 5.353, 2.087], [0.259, 4.715, 4.614], [7.319, 0.125, 10.105], [5.758, 3.952, 7.648], [3.985, 9.487, 1.887], [11.129, 7.744, 3.762], [3.069, 7.419, 6.474], [2.852, 0.872, 6.895], [4.57, 4.589, 5.497], [1.369, 3.069, 0.12], [1.021, 9.999, 6.148], [0.178, 0.529, 4.376], [7.462, 8.695, 5.136], [9.282, 6.093, 2.074], [2.935, 5.211, 0.682], [4.659, 7.472, 8.932], [11.16, 0.923, 7.476], [2.852, 4.548, 3.418], [1.456, 8.551, 8.867], [3.786, 10.42, 10.29], [9.308, 4.171, 3.824], [8.055, 0.376, 6.253], [7.11, 3.385, 5.229], [9.965, 1.327, 9.722], [10.633, 10.183, 2.614], [0.258, 7.416, 6.705], [6.752, 1.386, 3.305], [9.335, 1.825, 3.33], [6.25, 9.512, 7.291], [4.811, 8.858, 4.842], [5.48, 4.92, 10.262], [4.58, 6.885, 3.413], [9.721, 2.457, 6.05], [7.768, 2.329, 8.257], [6.867, 8.15, 2.565], [10.326, 4.512, 11.177], [5.829, 6.848, 6.35], [2.316, 7.368, 2.563], [5.908, 9.568, 11.076], [2.828, 7.653, 11.014], [8.091, 4.29, 10.056], [5.201, 7.334, 0.381], [3.444, 9.648, 7.531], [9.174, 0.568, 0.948], [1.145, 2.583, 5.544], [9.463, 6.455, 5.192], [0.562, 3.324, 9.012], [7.731, 6.609, 11.242], [5.879, 2.246, 10.489], [3.352, 2.521, 1.864], [10.743, 5.073, 7.651], [8.053, 5.445, 7.201], [1.869, 0.737, 9.419], [5.615, 3.571, 2.916], [0.432, 0.805, 0.636], [8.923, 10.706, 8.32], [7.838, 3.723, 1.593], [0.253, 7.867, 0.669], [8.795, 8.15, 7.578], [9.761, 9.666, 5.475], [1.033, 6.103, 10.215], [3.147, 5.192, 8.912], [8.428, 9.297, 0.207], [5.153, 0.56, 1.11], [10.601, 9.734, 10.079], [10.05, 6.798, 9.31]], "Ta": [[9.15, 1.3, 7.562], [11.22, 9.563, 4.325], [3.46, 8.62, 3.437], [6.545, 4.979, 6.213], [4.61, 4.993, 3.7], [10.422, 5.956, 3.582], [0.576, 1.802, 10.146], [0.079, 7.99, 10.046], [7.632, 3.008, 3.389], [9.713, 6.549, 7.058], [8.13, 9.663, 6.666], [8.656, 5.038, 0.551], [10.723, 2.915, 4.498], [6.978, 8.167, 0.718], [9.082, 10.849, 10.496], [1.145, 0.766, 6.127], [6.545, 3.554, 9.38], [1.935, 3.68, 1.781], [5.514, 0.292, 10.565], [10.606, 0.777, 2.176], [4.782, 8.207, 7.242], [3.925, 5.987, 10.29]], "Ti": [[1.588, 6.652, 1.113], [11.088, 4.971, 9.532], [4.104, 8.903, 0.154], [3.292, 11.182, 8.542], [1.671, 8.479, 7.07], [4.882, 1.632, 2.61], [6.301, 7.651, 4.305]]}}, "run_times": ["melt and quench on the learned potential PET-MAD-S 1.6 (with VASP's single points, to correct its pressure), 6 runs (100 to 102 atoms): 8,078 to 9,484 s each on 4 vCPUs (AMD EPYC).", "r²SCAN+rVV10 relaxation in VASP, 6 runs (100 to 102 atoms): 565 to 3,217 s each on 16 vCPUs (AMD EPYC, Intel Xeon).", "r²SCAN response to a field in VASP, 4 runs (102 atoms): 1,446 to 3,010 s each on 16 vCPUs (AMD EPYC, Intel Xeon).", "r²SCAN+rVV10 force constants in VASP, 4 runs (102 atoms): 562 to 1,010 s each on 16 vCPUs (AMD EPYC, Intel Xeon).", "r²SCAN+rVV10 elastic constants in VASP, 6 runs (100 to 102 atoms): 980 to 1,639 s each on 16 vCPUs (AMD EPYC, Intel Xeon).", "HSE06 levels in VASP, 4 runs (102 atoms): 356 to 514 s each on 16 vCPUs (AMD EPYC).", "r²SCAN optical spectrum in VASP, 4 runs (102 atoms): 656 to 1,174 s each on 16 vCPUs (AMD EPYC, Intel Xeon).", "r²SCAN response to a field in VASP (again, by damped steps, as the Born charges had missed their sum rule) (102 atoms): 4,791 s on 16 vCPUs (AMD EPYC)."]}